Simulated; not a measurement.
{"series": "Knocking atoms off a rearranged form of amorphous InGaZnO₄ with OH, then modified (added HF: 8 in the cell, or 6.9 per nm²), along the normal", "what_changes": "the kicked atoms", "about": "These values are gathered from the members' own records, and the series may have further members that aren't given here. A pair of members is compared in the methods that have both. The methods disagree on it if two put it in opposite orders, each by more than any stated margin, and it's otherwise too close to tell if one is within that margin. Signs are counted likewise. A percentage is null where the mean size is within the margin. Agreement between methods doesn't show that they're right.", "quantities": [{"quantity": "the least kick that takes it off, in eV", "methods_and_checks": ["Molecular dynamics in r²SCAN in VASP, on few k-points, with each threshold found to within 3%. Where surfaces are compared, each has one site, chosen for its few bonds to the host, and beside a foreign atom if any is. It needn't be the easiest site. A group's atoms all get the same velocity, and the threshold for a recoil of just one of them could be quite different. A sample was searched again in other functionals. Three thresholds in r²SCAN were checked against electron-beam damage. A threshold's largest part is the energy to free an atom, which was checked by 24 elements' cohesive energies, without zero-point or spin–orbit terms. In r²SCAN those are a mean of 0.36 eV (6%) off, and the differences between elements 0.51 eV (25%), of which 94% have the right sign. The three thresholds meet the marks that were set beforehand, and those differences miss theirs, of 20%. Neither check has a surface of this sort, so it's unchecked."], "members": [{"member": "GaF₂ from atom 70, with 2 bonds to O", "r²SCAN": 11.5}, {"member": "In(OH₂) from atom 60, with 5 bonds to O", "note": "The search was stopped before any trial had given a result, for want of computing time. Its own record lists doubts."}, {"member": "ZnF from atom 83, with 3 bonds to F and O", "note": "ZnF₂ leaves. Its own record lists doubts.", "r²SCAN": 8.53}]}, {"quantity": "the frozen removal energy, in eV", "methods_and_checks": ["In VASP, on few k-points. The energy to take the kicked atoms far away with every atom frozen, theirs and the slab's, as single points on the r²SCAN structure. The slab and the free atoms are each neutral, and each the lowest that a few starting spins led to. The other methods start from r²SCAN's electronic states, and only rVV10 has long-range dispersion. Nothing relaxes, so it's more than a desorption energy. It can't be measured."], "members": [{"member": "GaF₂ from atom 70, with 2 bonds to O", "r²SCAN": 6.97, "r²SCAN+rVV10": 7.22, "PBEsol": 6.82, "RPBE": 5.52, "HSE06": 7.03}, {"member": "In(OH₂) from atom 60, with 5 bonds to O", "note": "Its own record lists doubts.", "r²SCAN": 13.73, "r²SCAN+rVV10": 14.13, "PBEsol": 13.32, "RPBE": 11.26, "HSE06": 14.33}, {"member": "ZnF from atom 83, with 3 bonds to F and O", "note": "Its own record lists doubts.", "r²SCAN": 7.96, "r²SCAN+rVV10": 8.3, "PBEsol": 7.67, "RPBE": 6.01, "HSE06": 7.79}], "agreement": {"margin": 0.1, "all methods": {"on_each_member's_sign": {"agree": 3, "disagree": 0}, "on_each_pair's_order": {"agree": 3, "disagree": 0}}, "r²SCAN+rVV10 against r²SCAN": {"on_each_member's_sign": {"agree": 3, "disagree": 0}, "on_each_pair's_order": {"agree": 3, "disagree": 0}, "mean_difference": 0.33, "mean_absolute_difference_as_percent_of_the_mean_size": 3.5, "mean_absolute_difference_in_changes_between_members_as_percent_of_their_mean_size": 2.2}, "PBEsol against r²SCAN": {"on_each_member's_sign": {"agree": 3, "disagree": 0}, "on_each_pair's_order": {"agree": 3, "disagree": 0}, "mean_difference": -0.283, "mean_absolute_difference_as_percent_of_the_mean_size": 3.0, "mean_absolute_difference_in_changes_between_members_as_percent_of_their_mean_size": 3.8}, "RPBE against r²SCAN": {"on_each_member's_sign": {"agree": 3, "disagree": 0}, "on_each_pair's_order": {"agree": 3, "disagree": 0}, "mean_difference": -1.96, "mean_absolute_difference_as_percent_of_the_mean_size": 20.5, "mean_absolute_difference_in_changes_between_members_as_percent_of_their_mean_size": 15.1}, "HSE06 against r²SCAN": {"on_each_member's_sign": {"agree": 3, "disagree": 0}, "on_each_pair's_order": {"agree": 3, "disagree": 0}, "mean_difference": 0.163, "mean_absolute_difference_as_percent_of_the_mean_size": 2.9, "mean_absolute_difference_in_changes_between_members_as_percent_of_their_mean_size": 11.4}}}]}